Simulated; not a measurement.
{"molecule": "Si(NMe2)(OH)", "what": "How (dimethylamido)(hydroxo)silicon ionises, takes up an electron and breaks into ions, in the gas", "formula": "C2H7NOSi", "ligands": {"NMe2": "dimethylamido", "OH": "hydroxo"}, "about": "Each species is calculated as one molecule in vacuum, in its lowest form found. Molecules are chosen to fill series, and some have never been made.", "series": ["The ions of M(NMe2)(OH), in the gas", "The ions of Si(OH)X, in the gas", "The ions of Si(NMe2)X, in the gas", "The ions of Si(NMe2)ₙ(OH), in the gas", "The ions of Si(NMe2)₂₋ₙ(OH)ₙ, in the gas", "Ions by the loss of NMe2 from M(NMe2)(OH), in the gas", "Ions by the loss of X from Si(OH)X, in the gas", "Ions by the loss of NMe2 from Si(NMe2)X, in the gas", "Ions by the loss of NMe2 from Si(NMe2)ₙ(OH), in the gas", "Ions by the loss of OH from M(NMe2)(OH), in the gas", "Ions by the loss of OH from Si(OH)X, in the gas", "Ions by the loss of X from Si(NMe2)X, in the gas", "Ions by the loss of OH from Si(NMe2)ₙ(OH), in the gas"], "method": {"program": "PySCF 2.15.1, with density fitting. Our own code converges most of its orbitals, by direct minimisation, moves the atoms, and does some of its sums in a faster order.", "structures": "Relaxed in ωB97X-D3(BJ) and def2-TZVP (def2-SVP on C and H past 12 atoms), with core potentials beyond Kr, and with diffuse s and p functions for an anion. Differences of its forces gave the harmonic vibrations. Hirshfeld's charges and spins rest on spherical, spin-restricted Hartree–Fock atoms in their ground configurations, with fractional fillings.", "search": "A neutral's shapes, conformers and spins were searched with the learned potential OrbMol-v2, and then with DFT. Each ion was relaxed in its likely spins, first in def2-SVP, from the neutral's structure, from forms that the potential proposed and, with up to 8 atoms, from stretched and bent ones. NMe2⁺ also started with a hydrogen moved on to the radical's N, O or S. An ion is given in the lowest form that any start reached, even if its bonds changed. Other isomers weren't searched for, and may lie lower.", "energies": "Differences of single points on those structures, with all electrons and scalar relativity (X2C), in x2c-TZVPPall with diffuse s, p and d functions (on H, x2c-TZVPall with a diffuse s). Each electronic state is the lowest found in ωB97X-D3(BJ), and the other methods start from it. Open shells are unrestricted, and so is a singlet where that was found to lower it. The main method is ωB97M-V, whose VV10 term is added after convergence, and B2GP-PLYP is a double hybrid. Each species has the spin that is lowest in ωB97M-V, unless all three other functionals put another lower. PBE0, and r²SCAN more so, tend to spread a hole or an extra electron too widely, which makes such ions too stable. An anion counts only if it holds its electron, in ωB97M-V and at its own structure, since the energy of one that doesn't depends on the basis.", "CCSD(T)": "On BHandHLYP's determinant of the same state, in x2c-QZVPPall with diffuse s to f functions (on H, x2c-TZVPPall with diffuse s and p). The empty orbitals are cut to the natural ones with fillings over about 10⁻⁴, and MP2 adds the rest. The valence is correlated, with the outer core of groups 1 to 12 and the filled d shell of groups 13 and 14. It isn't extrapolated to a complete basis.", "shared_terms": "Every method's value includes the same spin–orbit shift, from two-component X2C with Boettger's screening, in a split-valence basis, with 30% exact and 70% non-collinear Slater exchange, whose spin part is scaled where a transition metal's spin would otherwise change. In tests that scaling itself lowered a state by up to 0.14 eV (2% of an ionisation energy), and which states had it isn't recorded. The shift can also miss much of a degenerate level's lowering, which matters most in small radicals of heavy metals. Adiabatic values and thresholds are for 0 K, with the same unscaled zero-point energies. Vertical ones have none. An affinity is positive where the anion lies below the neutral.", "neutrals_whose_search_was_refined_in_PBE0-D3(BJ)_in_dft": ["Si(OH)", "NMe2", "Si(NMe2)", "OH"]}, "checks_against_measurements": ["On 58 measured vertical ionisation energies of main-group molecules (all closed-shell, and mostly halides, hydrides and organics), ωB97M-V is off by a mean of 0.14 eV (1.3%), which passes the limit of 3% that was set beforehand, as do its trends. It had no case like this one, so this counts as unchecked.", "On 34 measured adiabatic ionisation energies of main-group molecules (mostly small hydrides, halides and alkyls, and none of Ga, In, Sn or Zn), ωB97M-V is off by a mean of 0.16 eV (1.6%), which passes the limit of 3% that was set beforehand, as do its trends. It had no case like this one, so this counts as unchecked.", "On 16 measured thresholds of dissociative ionisation (of halomethanes, three hydrides and three carbonyls), ωB97M-V is off by a mean of 0.25 eV (2.1%), which passes the limit of 3% that was set beforehand, as do its trends. It had no case like this one, so this counts as unchecked.", "Vertical affinities and the other thresholds have no check of their own."], "check_of_the_search": "120 of these molecules, of up to 25 atoms, were drawn at random and calculated again from other starts, with twice the search. Of 63 main-group ones, 59 kept their ionisation energies and adiabatic affinity within 0.05 eV (about 0.5% of an ionisation energy), and in 1 a value changed by over 0.2 eV or only one search found the ion. Of 57 with a transition metal, 54 kept their ionisation energies and adiabatic affinity within 0.05 eV (about 0.5% of an ionisation energy), and in none a value changed by over 0.2 eV or only one search found the ion.", "check_in_a_second_code": "Psi4 1.11 repeated ωB97M-V's single points for 56 small molecules drawn at random, from its own first guess and with no search for the electronic state. Of 99 adiabatic ionisation energies and affinities, 88 agree within 0.02 eV (about 0.2% of an ionisation energy, or 1% of an affinity), and 9 differ by over 0.1 eV. In 8 of those Psi4's total energies are the higher, as they would be if it stopped in a higher state. The median difference is 0.3 meV. ", "doubts": ["Some of these results are doubtful; see the notes after them."], "ionisation": {"vertical_ionisation_energy": {"eV": {"ωB97M-V": 8.8, "PBE0-D3(BJ)": 8.59, "r²SCAN-D4": 8.44, "B2GP-PLYP-D3(BJ)": 8.64, "CCSD(T)": 8.77}, "agreement": "They agree on its sign, and span 0.36 eV (4% of ωB97M-V's).", "of_which_eV": {"spin–orbit": 0.0}}, "adiabatic_ionisation_energy": {"eV": {"ωB97M-V": 8.31, "PBE0-D3(BJ)": 8.11, "r²SCAN-D4": 7.99, "B2GP-PLYP-D3(BJ)": 8.14, "CCSD(T)": 8.29}, "agreement": "They agree on its sign, and span 0.32 eV (4% of ωB97M-V's).", "of_which_eV": {"zero-point": 0.0, "spin–orbit": 0.0}}, "the_ion's_relaxation_from_the_neutral's_structure_in_ωB97M-V_eV": -0.48, "the_orbital_that_is_emptied_in_ωB97M-V": {"percent_on": {"Si 3s": 39, "Si 3p": 33, "O 2p": 13, "N 2p": 5}, "rms_radius_Å": 1.6, "without_that_electron_it_is_a": "doublet"}}, "attachment": {"notes": ["At the neutral's structure, Si(NMe2)(OH)⁻ isn't bound in these calculations, so no vertical affinity is given.", "The lowest form found of Si(NMe2)(OH)⁻ doesn't hold its electron in ωB97M-V."]}, "breaking": {"a_threshold_is": "The least energy that an electron has to bring, for two parts at rest in their lowest forms. An ion can appear later than that, since no barrier or rate of breaking is calculated, and attachment happens only at the molecule's resonances, which aren't calculated either. A negative threshold means that the step gives out energy. To break a bond into neutrals or an ion pair, an electron usually has to excite the molecule first, which can take several eV more than the energy given. Only the breaks that are listed were calculated, and another, such as one within a ligand or the loss of H2 or HX, may need less.", "breaks": [{"parts": [{"species": "Si(OH)", "name": "hydroxosilicon", "spins": {"Si(OH)": "doublet", "Si(OH)⁺": "singlet", "Si(OH)⁻": "triplet"}, "in_ωB97M-V_eV": {"adiabatic ionisation energy": 6.42, "adiabatic electron affinity": 0.31}}, {"species": "NMe2", "name": "dimethylaminyl radical", "spins": {"NMe2": "doublet", "NMe2⁺": "singlet", "NMe2⁻": "singlet"}, "in_ωB97M-V_eV": {"adiabatic ionisation energy, to NMe2⁺ (rearranged)": 5.76, "adiabatic electron affinity": 0.47}, "notes": ["NMe2⁺ has 1 stretched or broken C–H bond (1.97 Å) and 1 new N–H contact at a bonding distance (1.02 Å).", "In the search's def2-SVP, the lowest form with the neutral's bonds is a triplet 3.2 eV higher, which may not be a minimum."]}], "thresholds": [{"bond dissociation energy at 0 K": "Si(NMe2)(OH) → Si(OH) + NMe2", "eV": {"ωB97M-V": 4.04, "PBE0-D3(BJ)": 3.86, "r²SCAN-D4": 3.78, "B2GP-PLYP-D3(BJ)": 4.01, "CCSD(T)": 4.06}, "agreement": "They agree on its sign, and span 0.28 eV (7% of ωB97M-V's).", "of_which_eV": {"zero-point": -0.21, "spin–orbit": 0.0}}, {"dissociative ionisation": "e⁻ + Si(NMe2)(OH) → Si(OH)⁺ + NMe2 + 2 e⁻", "eV": {"ωB97M-V": 10.47, "PBE0-D3(BJ)": 10.63, "r²SCAN-D4": 10.59, "B2GP-PLYP-D3(BJ)": 10.6, "CCSD(T)": 10.69}, "agreement": "They agree on its sign, and span 0.22 eV (2% of ωB97M-V's).", "of_which_eV": {"zero-point": -0.19, "spin–orbit": 0.0}, "dissociation_energy_of_Si(NMe2)(OH)⁺_into_these_in_ωB97M-V_eV": 2.15}, {"dissociative ionisation": "e⁻ + Si(NMe2)(OH) → Si(OH) + NMe2⁺ (rearranged) + 2 e⁻", "eV": {"ωB97M-V": 9.8, "PBE0-D3(BJ)": 9.75, "r²SCAN-D4": 9.77, "B2GP-PLYP-D3(BJ)": 9.74, "CCSD(T)": 9.79}, "agreement": "They agree on its sign, and span 0.06 eV (1% of ωB97M-V's).", "of_which_eV": {"zero-point": -0.06, "spin–orbit": 0.0}, "dissociation_energy_of_Si(NMe2)(OH)⁺_into_these_in_ωB97M-V_eV": 1.49}, {"dissociative attachment": "e⁻ + Si(NMe2)(OH) → Si(OH)⁻ + NMe2", "eV": {"ωB97M-V": 3.73, "PBE0-D3(BJ)": 3.35, "r²SCAN-D4": 3.2, "B2GP-PLYP-D3(BJ)": 3.67, "CCSD(T)": 3.65}, "agreement": "They agree on its sign, and span 0.53 eV (14% of ωB97M-V's).", "of_which_eV": {"zero-point": -0.22, "spin–orbit": 0.0}}, {"dissociative attachment": "e⁻ + Si(NMe2)(OH) → Si(OH) + NMe2⁻", "eV": {"ωB97M-V": 3.58, "PBE0-D3(BJ)": 3.46, "r²SCAN-D4": 3.38, "B2GP-PLYP-D3(BJ)": 3.55, "CCSD(T)": 3.55}, "agreement": "They agree on its sign, and span 0.20 eV (6% of ωB97M-V's).", "of_which_eV": {"zero-point": -0.29, "spin–orbit": 0.0}}, {"ion pair": "e⁻ + Si(NMe2)(OH) → Si(OH)⁻ + NMe2⁺ (rearranged) + e⁻", "eV": {"ωB97M-V": 9.49, "PBE0-D3(BJ)": 9.24, "r²SCAN-D4": 9.19, "B2GP-PLYP-D3(BJ)": 9.4, "CCSD(T)": 9.38}, "agreement": "They agree on its sign, and span 0.30 eV (3% of ωB97M-V's).", "of_which_eV": {"zero-point": -0.07, "spin–orbit": 0.0}}]}, {"parts": [{"species": "Si(NMe2)", "name": "(dimethylamido)silicon", "spins": {"Si(NMe2)": "doublet", "Si(NMe2)⁺": "singlet", "Si(NMe2)⁻": "triplet"}, "in_ωB97M-V_eV": {"adiabatic ionisation energy": 6.23, "adiabatic electron affinity": 0.05}}, {"species": "OH", "name": "hydroxyl radical", "spins": {"OH": "doublet", "OH⁺": "triplet", "OH⁻": "singlet"}, "in_ωB97M-V_eV": {"adiabatic ionisation energy": 12.98, "adiabatic electron affinity": 1.7}}], "thresholds": [{"bond dissociation energy at 0 K": "Si(NMe2)(OH) → Si(NMe2) + OH", "eV": {"ωB97M-V": 5.21, "PBE0-D3(BJ)": 4.95, "r²SCAN-D4": 4.96, "B2GP-PLYP-D3(BJ)": 5.09, "CCSD(T)": 5.14}, "agreement": "They agree on its sign, and span 0.26 eV (5% of ωB97M-V's).", "of_which_eV": {"zero-point": -0.18, "spin–orbit": 0.0}}, {"dissociative ionisation": "e⁻ + Si(NMe2)(OH) → Si(NMe2)⁺ + OH + 2 e⁻", "eV": {"ωB97M-V": 11.44, "PBE0-D3(BJ)": 11.48, "r²SCAN-D4": 11.55, "B2GP-PLYP-D3(BJ)": 11.44, "CCSD(T)": 11.54}, "agreement": "They agree on its sign, and span 0.11 eV (1% of ωB97M-V's).", "of_which_eV": {"zero-point": -0.18, "spin–orbit": 0.0}, "dissociation_energy_of_Si(NMe2)(OH)⁺_into_these_in_ωB97M-V_eV": 3.12}, {"dissociative ionisation": "e⁻ + Si(NMe2)(OH) → Si(NMe2) + OH⁺ + 2 e⁻", "eV": {"ωB97M-V": 18.18, "PBE0-D3(BJ)": 17.9, "r²SCAN-D4": 17.96, "B2GP-PLYP-D3(BJ)": 18.02, "CCSD(T)": 18.06}, "agreement": "They agree on its sign, and span 0.28 eV (2% of ωB97M-V's).", "of_which_eV": {"zero-point": -0.22, "spin–orbit": 0.0}, "dissociation_energy_of_Si(NMe2)(OH)⁺_into_these_in_ωB97M-V_eV": 9.87}, {"dissociative attachment": "e⁻ + Si(NMe2)(OH) → Si(NMe2)⁻ + OH", "eV": {"ωB97M-V": 5.15, "PBE0-D3(BJ)": 4.71, "r²SCAN-D4": 4.67, "B2GP-PLYP-D3(BJ)": 5.03, "CCSD(T)": 5.0}, "agreement": "They agree on its sign, and span 0.48 eV (9% of ωB97M-V's).", "of_which_eV": {"zero-point": -0.24, "spin–orbit": 0.0}}, {"dissociative attachment": "e⁻ + Si(NMe2)(OH) → Si(NMe2) + OH⁻", "eV": {"ωB97M-V": 3.5, "PBE0-D3(BJ)": 3.37, "r²SCAN-D4": 3.35, "B2GP-PLYP-D3(BJ)": 3.36, "CCSD(T)": 3.36}, "agreement": "They agree on its sign, and span 0.15 eV (4% of ωB97M-V's).", "of_which_eV": {"zero-point": -0.17, "spin–orbit": 0.0}}, {"ion pair": "e⁻ + Si(NMe2)(OH) → Si(NMe2)⁺ + OH⁻ + e⁻", "eV": {"ωB97M-V": 9.73, "PBE0-D3(BJ)": 9.9, "r²SCAN-D4": 9.93, "B2GP-PLYP-D3(BJ)": 9.71, "CCSD(T)": 9.76}, "agreement": "They agree on its sign, and span 0.22 eV (2% of ωB97M-V's).", "of_which_eV": {"zero-point": -0.17, "spin–orbit": 0.0}}]}], "notes": ["In ωB97M-V the lowest dissociative ionisation here is e⁻ + Si(NMe2)(OH) → Si(OH) + NMe2⁺ (rearranged) + 2 e⁻, at 9.80 eV. It's the lowest in the other methods too.", "Of the thresholds given, the lowest whose ion keeps its own bonds is e⁻ + Si(NMe2)(OH) → Si(OH)⁺ + NMe2 + 2 e⁻, at 10.47 eV.", "In ωB97M-V the lowest dissociative attachment here is e⁻ + Si(NMe2)(OH) → Si(NMe2) + OH⁻, at 3.50 eV. Another is lower in PBE0-D3(BJ) and r²SCAN-D4."]}, "structures": [{"species": "Si(NMe2)(OH)", "spin": "singlet", "spins_relaxed": ["singlet", "triplet"], "starts_relaxed": {"by the learned potential": 38, "by DFT": 2}, "in_ωB97X-D3(BJ)": {"parts": [{"part": "Si", "count": 1, "Hirshfeld_charge_e": 0.22}, {"part": "NMe2", "count": 1, "distances_Å": {"Si–N": 1.707}, "Hirshfeld_charge_e": -0.07}, {"part": "OH", "count": 1, "distances_Å": {"Si–O": 1.673}, "Hirshfeld_charge_e": -0.15}], "angles_degrees": {"N–Si–O": [100]}, "zero_point_energy_eV": 2.671, "atoms_Å": "Si 0.000 0.000 0.000; C -1.344 -1.678 1.853; N -1.003 -0.366 1.331; C -1.618 0.725 2.067; H -2.429 -1.837 1.819; H -1.023 -1.774 2.897; H -0.858 -2.452 1.262; H -1.330 1.684 1.627; H -1.301 0.721 3.117; H -2.712 0.651 2.043; O 0.425 -1.550 -0.463; H 1.011 -1.579 -1.222"}}, {"species": "Si(NMe2)(OH)⁺", "spin": "doublet", "⟨S²⟩_in_ωB97M-V": 0.75, "starts_relaxed": {"by the learned potential": 24, "by DFT": 2}, "in_ωB97X-D3(BJ)": {"parts": [{"part": "Si", "count": 1, "Hirshfeld_charge_e": 0.74, "Hirshfeld_spin": 0.77}, {"part": "NMe2", "count": 1, "distances_Å": {"Si–N": 1.639}, "Hirshfeld_charge_e": 0.24, "Hirshfeld_spin": 0.11}, {"part": "OH", "count": 1, "distances_Å": {"Si–O": 1.592}, "Hirshfeld_charge_e": 0.02, "Hirshfeld_spin": 0.12}], "angles_degrees": {"N–Si–O": [118]}, "zero_point_energy_eV": 2.666, "atoms_Å": "Si 0.000 0.000 0.000; C -0.575 2.670 0.215; N -0.191 1.509 -0.611; C 0.011 1.797 -2.042; H -0.705 2.376 1.255; H 0.211 3.426 0.149; H -1.512 3.080 -0.164; H 0.808 2.534 -2.153; H 0.291 0.890 -2.582; H -0.914 2.190 -2.466; O -0.243 -0.206 1.560; H -0.169 -1.025 2.063"}}], "notes_on_the_results": {"doubts": ["The singlet of Si(NMe2)⁻ lies too close to its triplet to be sure of its spin."]}, "run_times": ["search over shapes, conformers and spins, with the learned potential OrbMol-v2 (12 atoms): 43 s on 4 vCPUs (AMD EPYC).", "ωB97X-D3(BJ) relaxations of a neutral species, with its vibrations, and its single points in four functionals and with spin–orbit coupling, and its ions at that structure, its Hartree–Fock orbitals and its dipole in small fields, in PySCF, 5 runs (2 to 12 atoms): 21 to 767 s each on 4 vCPUs (AMD EPYC).", "CCSD(T) in a quadruple-zeta basis, in PySCF, 6 runs (10 to 12 atoms): 72 to 489 s each on 8 vCPUs (AMD EPYC).", "search over the ions' shapes, conformers and spins, with the learned potential OrbMol-v2, 4 runs (3 to 12 atoms): 19 to 78 s each on 4 vCPUs (AMD EPYC).", "ωB97X-D3(BJ) relaxations of a cation, with its vibrations, and its single points in four functionals and with spin–orbit coupling, in PySCF, 5 runs (2 to 12 atoms): 16 to 656 s each on 4 vCPUs (AMD EPYC, Intel Xeon).", "ωB97X-D3(BJ) relaxations of an anion, in PySCF (12 atoms): 832 s on 4 vCPUs (AMD EPYC).", "CCSD(T) in a quadruple-zeta basis, in PySCF, 9 runs (2 to 9 atoms): 8 to 250 s each on 4 vCPUs (AMD EPYC, Intel Xeon).", "ωB97X-D3(BJ) relaxations of an anion, with its vibrations, and its single points in four functionals and with spin–orbit coupling, in PySCF, 4 runs (2 to 10 atoms): 16 to 624 s each on 4 vCPUs (AMD EPYC)."]}